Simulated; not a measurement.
{"formula": "Sr2V2O7", "space_group": "P-1", "property": "band gap under pressure", "method": {"name": "r²SCAN, from cells of slightly less and more volume with the shape and atoms relaxed, at 0 K", "program": "dft", "known_error": "In our tests of r²SCAN on nine mostly stiff crystals without moments, the gap's dE/d ln V was on average 1.0 eV from the measured one and its dE/dP 7 meV per GPa, though a soft crystal's error per GPa can be many times that."}, "notes": ["The remaining notes are on the crystal's structure and ground state.", "A crystal with this formula and space group has been made, but this one began from another, predicted structure, and needn't have the same arrangement of atoms.", "In our tests on thirteen oxides of pentavalent V, the gap in r²SCAN was from 13% narrower than the measured one to 30% wider, and more often wider."], "caution": "The crystal's structure or ground state is in some doubt; see the notes after the results.", "values": {"gap_slope_with_pressure_meV_per_GPa": 14.3, "gap_slope_with_log_volume_eV": -1.06, "least_direct_gap_slope_with_log_volume_eV": -1.23, "hydrostatic_bulk_modulus_GPa": 73.7}, "structure": {"cell": {"a": 6.844, "b": 7.13, "c": 7.233, "alpha": 88.55, "beta": 63.9, "gamma": 84.57}, "sites": [["Sr", "2i", 0.2142, 0.4235, 0.2256], ["Sr", "2i", 0.2486, 0.8496, 0.8225], ["V", "2i", 0.2193, 0.9405, 0.3467], ["V", "2i", 0.3191, 0.3382, 0.7292], ["O", "2i", 0.0319, 0.9031, 0.6233], ["O", "2i", 0.1496, 0.212, 0.9305], ["O", "2i", 0.1827, 0.4378, 0.599], ["O", "2i", 0.2351, 0.7798, 0.1798], ["O", "2i", 0.3848, 0.1087, 0.2311], ["O", "2i", 0.3891, 0.5122, 0.8412], ["O", "2i", 0.448, 0.8088, 0.4254]], "relaxed_in": "r²SCAN", "starting_structure": "a guess, made by putting other elements into another crystal's structure, and relaxing or resizing it with learned potentials"}, "ground_state": {"method": "r²SCAN", "program": "dft", "energy_above_hull_meV_per_atom": 14, "band_gap_eV": 3.21, "magnetic_order": "none"}, "notes_on_the_results": {"notes": ["With 2% less and more volume (steps of 0.02 in ln V), and the shape and atoms relaxed, the pressure changes by +1.56 and −1.39 GPa, which is a bulk modulus of 73.7 GPa. Each 1% of volume changes a by 0.28%, b by 0.39% and c by 0.38%, and the angles too.", "The r²SCAN gap changes by +22 meV when squeezed and by −20 meV when stretched, so dE/d ln V is −1.06 eV and dE/dP is 14.3 meV per GPa.", "The least direct gap changes by +25 meV when squeezed and by −24 meV when stretched, so its dE/d ln V is −1.23 eV and its dE/dP is 16.7 meV per GPa.", "The remaining notes are on the crystal's structure and ground state.", "The crystal lies 14 meV per atom above another structure of this formula, in space group P4_1."]}, "run_times": {"this_property": ["r²SCAN relaxation in a fixed cell, 9 runs (22 atoms, 140 k-points): from 32 s (4 steps) to 50 s (7 steps) on 16 vCPUs (AMD EPYC), summing to 6.5 min.", "r²SCAN single point with band energies, 3 runs (22 atoms, 36 k-points, bands at 39 k-points): 7 to 12 s each on 16 vCPUs (AMD EPYC), summing to 26 s.", "Together these used 1.9 vCPU-hours."]}}